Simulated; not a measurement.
{"material": "amorphous Ti₃₉Zr₃₂W₂₉", "nominal_atomic_percent": {"Ti": 39.0, "W": 29.0, "Zr": 32.0}, "how_its_cells_were_made": "The learned potential PET-MAD-S 1.6 cooled 6 melts of about 100 atoms (starting temperature 2100 to 2500 K) at 17 to 50 K/ps, with its pressure corrected to DFT's, to 45% of their starting temperature, and then to 300 K in a few ps. VASP, in r²SCAN at one k-point, without spin, then relaxed each glass's atoms and volume at 0 K. So fast a quench leaves more disorder than a real glass has, and the composition may really crystallise or unmix.", "cells": 6, "density": {"method": "The volume that VASP's r²SCAN gave after the learned potential's quench.", "known_error": "Against 31 measured amorphous metals it was 3% high on average, and its root-mean-square error in a change was 9%.", "g_per_cm3": 8.94}, "resistivity": {"method": "Calculated by the Kubo–Greenwood formula, in r²SCAN without spin, by our plane-wave PAW DFT code, at 500 eV on a shifted 3×3×3 mesh. The formula's delta function is broadened to a half-width of 0.1 eV at 1/e of its height. The cells' conductivities are averaged over the axes and then over the cells. The structure is VASP's relaxed one, with no thermal motion, so the temperature enters only by the Fermi function. Spin–orbit coupling, localisation beyond the cell, and a real sample's impurities, voids and surfaces are left out.", "known_error": "It narrowly missed our bar on 93 measured amorphous metals with under 40% of Mn, Fe and Co. It was about 10% low on average, and the root-mean-square error of the logarithm was 26% (32% among films), against 53% for one constant. By a split made afterwards, the 71 that are based on transition metals give 21% against 28%, with 83% of clearly different pairs in the right order, where our bar is 85%. All ten that measure over 300 µΩ cm came out at 0.4 to 0.7 of that. Only one of the 93 held nitrogen, and none was a boride or phosphide of an early transition metal.", "numerical_tests": "In tests on other cells, a 4×4×4 mesh moved seven resistivities by −2 to +7%. In PBEsol, 200 atoms moved three glasses' by about 1%, and raised a better conductor's by 19%. Our own sum on VASP's matrix elements agreed within 3% in three cells, in r²SCAN and PBEsol.", "cautions": ["Some of these results are doubtful; see the notes after them."], "at_300_k_microohm_cm": 149.0, "its_standard_error_over_the_cells": 2.0, "by_cell_microohm_cm": {"1": 145.0, "2": 153.0, "3": 153.0, "4": 142.0, "5": 147.0, "6": 155.0}, "at_other_broadenings_microohm_cm": {"0.05 eV": 153.0, "0.2 eV": 146.0, "0.4 eV": 141.0}, "notes_on_the_results": {"cautions": ["In cell 3, Bragg reflections are stronger than in most of our glasses, and such partial order can lower the resistivity.", "In cells 1, 2 and 5, the program found no broadening at which the conductivity is level at 300 K.", "Among the checked alloys that were calculated at 100 to 200 µΩ cm, one constant did as well as this method (22%), so a small difference from another such alloy may not be real."]}}, "thermal_conductivity": {"method": "The electrons' part is from the same Kubo–Greenwood sums, in r²SCAN without spin, by our plane-wave PAW DFT code. The vibrations' part is by the harmonic theory of Allen and Feldman, in r²SCAN without spin, by our plane-wave PAW DFT code. That relaxed the atoms of cells 1 and 2 again, and found the force constants by perturbation theory, at 500 eV and Γ with the levels smeared by 0.2 eV. They were interpolated to 4×4×4 wavevectors, and the theory's delta function was given a standard deviation of 0.49 to 0.5 meV. The structure is frozen at every temperature. Anharmonicity and the long free paths of sound waves are left out.", "known_error": "It failed our check on 17 totals from laboratories, with a root-mean-square error of the logarithm of 44%, against 42% for a guess from one resistivity for all. Without one paper's three Fe–Sn films, whose values are indirect, those are 27 and 39%. By a split made afterwards, the seven non-magnetic ones, all bulk glasses of Zr or Pd, give 9 and 15%, but are too few to judge by. The electrons' part has the resistivity's error. In five non-magnetic glasses the vibrations' part was 0.4 to 0.8 of what the measured total leaves after the Wiedemann–Franz law. Only room temperature was compared.", "cautions": ["Some of these results are doubtful; see the notes after them."], "total_at_300_k_w_per_m_k": 5.5, "electrons_part_at_300_k_w_per_m_k": 4.95, "their_lorenz_number_v2_per_k2": 2.46e-08, "vibrations_part_at_300_k_w_per_m_k": 0.56, "total_by_temperature_w_per_m_k": {"100 K": 2.09, "150 K": 2.97, "200 K": 3.82, "250 K": 4.66, "300 K": 5.5, "400 K": 7.2, "500 K": 8.9, "600 K": 10.6}, "notes_on_the_results": {"cautions": ["In cells 1 and 2, some interpolated modes away from Γ are imaginary, and are left out."]}}, "thermopower": {"method": "The same Kubo–Greenwood sums, in r²SCAN without spin, by our plane-wave PAW DFT code.", "known_error": "It isn't converged in the mesh or the broadening, and halving or doubling that flipped its sign in about a third of 270 alloys. In three papers' nine glasses, eight of them based on Ca or Ga, its sign was right, and its root-mean-square error was 4 µV/K, against 6 for guessing zero. It didn't follow their changes with composition.", "at_300_k_microvolt_per_k": 4.0, "its_standard_error_over_the_cells": 1.0, "at_other_broadenings_microvolt_per_k": {"0.05 eV": 5.3, "0.2 eV": 2.4}}, "density_of_states": {"method": "Our sums over the same levels, in r²SCAN without spin, by our plane-wave PAW DFT code, each broadened by exp(−x²/s²) with s = 0.15 eV, and counting both spins.", "known_error": "It wasn't checked against measurements. A measured Sommerfeld coefficient is larger than the bare one, by the electrons' coupling to vibrations and spins.", "at_the_fermi_level_per_ev_and_atom": 1.1, "bare_sommerfeld_coefficient_mj_per_k2_and_mole_of_atoms": 2.5, "by_depth_below_the_fermi_level_per_ev_and_atom": {"0.5 eV": 1.32, "1 eV": 1.35, "1.5 eV": 1.27, "2 eV": 1.04, "2.5 eV": 0.84, "3 eV": 0.89, "3.5 eV": 0.79, "4 eV": 0.39, "4.5 eV": 0.23, "5 eV": 0.16, "5.5 eV": 0.11, "6 eV": 0.09, "6.5 eV": 0.05, "7 eV": 0.05, "7.5 eV": 0.0, "8 eV": 0.0}}, "thermodynamics": {"method": "Our harmonic sums over the modes of cells 1 and 2, in r²SCAN without spin, by our plane-wave PAW DFT code, at constant volume and with no part for electrons or spins.", "known_error": "They weren't checked against measurements. They leave out anharmonicity, expansion, the glass transition and the configurational entropy.", "heat_capacity_j_per_g_k": {"100 K": 0.166, "150 K": 0.203, "200 K": 0.22, "250 K": 0.229, "300 K": 0.234, "400 K": 0.239, "500 K": 0.242, "600 K": 0.243}, "vibrational_entropy_at_300_k_j_per_k_and_mole_of_atoms": 36.4, "zero_point_energy_mev_per_atom": 28.3}, "notes_on_the_results": {"remarks": ["1 of the 6 melts showed Bragg peaks at first, and ended amorphous only when cooled again, faster."]}, "run_times": ["r²SCAN ground state and Kubo–Greenwood sums in our DFT code, 6 runs (100 atoms): 326 to 367 s each on 16 vCPUs (AMD EPYC).", "r²SCAN relaxation, perturbation theory and Allen–Feldman sums in our DFT code, 2 runs (100 atoms): 3,426 to 3,431 s each on 16 vCPUs (AMD EPYC)."]}